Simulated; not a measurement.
{"formula": "C8H18N2NiO6", "space_group": "P2_1", "property": "refractive index and optical absorption", "method": {"name": "r²SCAN+rVV10 by independent particles, moved to HSE06's gap, without excitons, local fields, phonons or spin–orbit coupling", "program": "dft", "known_error": "We have no test on magnets, and in our tests on 54 other crystals with direct gaps over 1.2 eV, it missed the refractive index measured below the gap by 3% on average."}, "notes": ["In a magnet one shift for all transitions is crude, and those within an ion's own shell, which colour many such crystals, are missing.", "The onsets share the error of HSE06's gap. In our tests on 44 magnetic insulators of 3d metals, HSE06 missed the measured gap, mostly an edge of absorption, by 0.7 eV on average, and was usually too wide.", "Coordinates of k are in the reciprocal axes of the conventional cell.", "The remaining notes are on the crystal's structure and ground state.", "Without a U, the gap in r²SCAN+rVV10 of a compound with moments on an open d shell can be several times too narrow.", "r²SCAN+rVV10 can choose the wrong magnetic order, or give one to a crystal that really has none."], "caution": "The crystal's structure or ground state is in some doubt; see the notes after the results.", "values": {"refractive_index_at_long_wavelengths": 1.58, "electronic_permittivity": 2.5, "refractive_index_at_589_nm": 1.59, "refractive_index_at_589_nm_by_polarisation": {"perpendicular to the ab plane": 1.58, "along b": 1.59, "along a": 1.61}, "birefringence_at_long_wavelengths": 0.031, "birefringence_at_589_nm": 0.033, "abbe_number": 77, "onset_of_direct_absorption_at_1_per_μm_eV": 6.15, "onset_above_band_gap_eV": 0.4, "onset_of_direct_absorption_at_10_per_μm_eV": 7.38, "direct_absorption_at_589_nm_per_μm": 0, "efficiency_of_an_ideal_solar_cell_0.5_μm_thick_by_direct_absorption_percent": 0.0}, "structure": {"cell": {"a": 7.469, "b": 9.045, "c": 8.173, "beta": 100.73}, "sites": [["N", "2a", 0.0363, 0.0029, 0.1447], ["N", "2a", 0.3292, 0.904, 0.3951], ["H", "2a", 0.0518, 0.6193, 0.6572], ["H", "2a", 0.0097, 0.082, 0.0546], ["H", "2a", 0.069, 0.8696, 0.4466], ["H", "2a", 0.1139, 0.36, 0.1334], ["H", "2a", 0.166, 0.1659, 0.3043], ["H", "2a", 0.1864, 0.0158, 0.562], ["H", "2a", 0.2218, 0.4434, 0.8036], ["H", "2a", 0.1968, 0.9721, 0.8359], ["H", "2a", 0.27, 0.4997, 0.1055], ["H", "2a", 0.2289, 0.4989, 0.4506], ["H", "2a", 0.2838, 0.8134, 0.8167], ["H", "2a", 0.3249, 0.3125, 0.0742], ["H", "2a", 0.3068, 0.3409, 0.5736], ["H", "2a", 0.359, 0.8098, 0.4637], ["H", "2a", 0.3651, 0.3653, 0.3745], ["H", "2a", 0.4051, 0.2106, 0.822], ["H", "2a", 0.4569, 0.0871, 0.5308], ["H", "2a", 0.466, 0.6551, 0.0239], ["Ni", "2a", 0.2699, 0.8711, 0.1366], ["C", "2a", 0.0662, 0.2467, 0.8222], ["C", "2a", 0.0729, 0.0737, 0.31], ["C", "2a", 0.1231, 0.4033, 0.8767], ["C", "2a", 0.1601, 0.9631, 0.4396], ["C", "2a", 0.2147, 0.3933, 0.0595], ["C", "2a", 0.3424, 0.4224, 0.4861], ["C", "2a", 0.4803, 0.5928, 0.7134], ["C", "2a", 0.4848, 0.0065, 0.4383], ["O", "2a", 0.092, 0.7054, 0.1655], ["O", "2a", 0.1842, 0.1633, 0.7789], ["O", "2a", 0.2075, 0.8709, 0.8802], ["O", "2a", 0.3774, 0.7029, 0.6857], ["O", "2a", 0.4495, 0.0459, 0.1424], ["O", "2a", 0.4637, 0.708, 0.1281]], "relaxed_in": "r²SCAN+rVV10", "starting_structure": "a measured one from the Crystallography Open Database"}, "ground_state": {"method": "r²SCAN+rVV10", "program": "dft", "energy_above_hull_meV_per_atom": 86, "magnetic_order": "ferromagnetic", "kind_of_order_is_decided_in_this_method": false}, "notes_on_the_results": {"notes": ["Every transition is moved up by 2.47 eV, which makes the least direct gap 6.10 eV, as in HSE06. The band gap in HSE06 is 5.75 eV, and without a phonon or the flip of a spin nothing is absorbed between the two.", "The transition across r²SCAN+rVV10's least direct gap, at the zone-boundary point k = (0.5, 0, 0), is forbidden or nearly so: its Kane energy 2|p|²/m is under 0.01 eV. No transition at that point up to 3.0 eV higher has a mean Kane energy of 1 eV.", "Some polarisation reaches 1 per μm at 6.13 eV, and at 6.21 eV all of them do, a spread of 0.08 eV. The first polarisation lies along b and the last at 32° from c, 90° apart.", "Up to 13 eV, the mean ε₂, smoothed by 0.1 eV, has 5 peaks, of which the lowest in energy and the most prominent are 0.49 at 7.4 eV, 0.96 at 8.1 eV, 1.4 at 9.2 eV and 1.6 at 10.9 eV.", "The remaining notes are on the crystal's structure and ground state.", "The magnetic order is undecided, since the lowest states are too close to rank with confidence.", "The gap depends on the order: in r²SCAN+rVV10 and on the same k-points, another state, with opposed spins and no net moment, has a gap that is 0.08 eV wider."]}, "run_times": {"this_property": ["HSE06 single point with band energies (70 atoms, 12 k-points, bands at 6 k-points, spin-polarised): 4.0 min on 16 vCPUs (Intel Xeon).", "r²SCAN+rVV10 single point with independent-particle optics (70 atoms, 72 k-points, 36-point k-mesh for the optics, 273 bands, k·p interpolation between the k-points, spin-polarised): 5.0 min on 16 vCPUs (Intel Xeon).", "r²SCAN+rVV10 single point with independent-particle optics (70 atoms, 72 k-points, 1 k-point for the optics, 108 empty bands, spin-polarised): 4.3 min on 16 vCPUs (Intel Xeon).", "Together these used 3.5 vCPU-hours."]}}